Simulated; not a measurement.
{"material": "amorphous Al₄₇Si₂₁Hf₁₉Ti₁₃ oxide", "nominal_atomic_percent": {"Al": 17.0, "Hf": 6.87, "O": 63.83, "Si": 7.59, "Ti": 4.7}, "how_its_cells_were_made": "The learned potential PET-MAD-S 1.6 cooled 6 melts of about 100 atoms (starting temperature 3200 to 3900 K) at 70 to 87 K/ps, with its pressure corrected to DFT's, to 45% of their starting temperature, and then to 300 K in a few ps. VASP, in r²SCAN+rVV10 without spin, then relaxed each glass's atoms and volume at 0 K. Springs kept the hot anions from pairing. So fast a quench leaves more disorder than a real glass has, and the composition may really crystallise or unmix.", "cell": "Number 6 of 6. One cell's values scatter about the glass's.", "atoms_in_the_cell": {"Al": 18, "Hf": 7, "O": 65, "Si": 7, "Ti": 5}, "structure": {"method": "A learned potential's quench, last relaxed in r²SCAN+rVV10 by our DFT code.", "cubic_cell_side_angstrom": 10.568, "positions_angstrom": {"Al": [[7.75, 3.46, 8.89], [2.23, 8.82, 8.55], [2.12, 5.82, 7.66], [9.11, 6.14, 3.03], [4.62, 5.06, 6.31], [5.75, 2.78, 10.56], [0.05, 7.19, 6.59], [6.25, 5.64, 8.72], [2.62, 3.41, 0.83], [3.99, 3.18, 8.38], [0.86, 1.43, 4.78], [3.97, 7.17, 10.06], [2.11, 6.07, 2.82], [7.87, 8.81, 2.14], [4.67, 7.88, 6.99], [1.04, 1.0, 7.59], [10.51, 4.83, 4.87], [2.06, 3.63, 6.01]], "Hf": [[5.61, 6.95, 3.43], [6.44, 1.21, 2.97], [4.55, 4.11, 3.46], [7.57, 6.5, 6.02], [5.57, 0.29, 8.59], [0.54, 8.21, 1.32], [3.58, 0.46, 5.88]], "O": [[9.0, 2.37, 8.24], [9.23, 7.53, 7.79], [5.35, 0.6, 4.77], [5.37, 8.12, 5.12], [10.45, 6.86, 10.39], [5.22, 4.36, 7.82], [1.98, 1.79, 6.3], [9.41, 10.18, 9.13], [2.63, 4.01, 7.68], [5.31, 6.17, 10.09], [3.7, 3.87, 5.3], [2.14, 9.11, 10.35], [6.41, 3.13, 3.9], [9.43, 1.69, 0.29], [4.18, 8.18, 0.9], [7.69, 6.81, 4.02], [2.15, 10.26, 7.64], [3.71, 6.24, 3.62], [1.02, 1.96, 8.99], [7.75, 6.64, 9.84], [0.04, 10.03, 0.92], [6.46, 2.06, 9.05], [6.64, 7.59, 1.77], [6.69, 4.22, 10.17], [5.03, 9.74, 6.86], [5.85, 5.47, 5.1], [1.39, 7.55, 7.68], [0.36, 5.76, 3.39], [1.31, 5.32, 6.02], [3.44, 10.35, 2.02], [5.73, 5.23, 2.26], [6.42, 1.76, 1.15], [6.11, 6.91, 7.44], [8.42, 5.44, 1.59], [7.63, 0.38, 6.97], [0.52, 10.48, 4.01], [4.28, 1.59, 7.6], [1.8, 6.48, 1.12], [4.43, 2.2, 2.62], [4.4, 0.03, 10.14], [10.21, 0.98, 6.43], [2.7, 9.41, 5.14], [0.66, 3.2, 4.83], [4.0, 3.15, 10.21], [8.2, 2.73, 5.85], [7.0, 9.71, 3.46], [9.51, 5.94, 5.9], [7.77, 5.0, 7.84], [9.38, 7.87, 2.32], [8.03, 10.03, 0.92], [3.63, 6.43, 6.75], [3.92, 8.25, 8.61], [1.15, 4.16, 0.16], [2.65, 6.1, 9.47], [7.74, 8.61, 6.12], [8.34, 1.71, 3.46], [6.84, 9.27, 8.88], [8.89, 4.41, 4.0], [9.15, 4.24, 9.81], [2.61, 1.33, 4.08], [2.87, 4.37, 2.29], [0.51, 5.38, 8.64], [0.24, 8.27, 5.3], [1.61, 8.16, 3.04], [2.06, 1.9, 1.45]], "Si": [[1.27, 9.09, 4.39], [3.06, 1.28, 2.52], [8.02, 3.08, 4.26], [1.19, 5.78, 10.22], [9.32, 0.06, 0.18], [8.74, 1.59, 6.84], [3.55, 9.62, 0.56]], "Ti": [[6.91, 5.89, 0.85], [8.29, 9.26, 7.96], [6.41, 9.63, 5.29], [10.38, 2.88, 9.9], [9.22, 6.01, 9.03]]}}, "density": {"method": "The volume that VASP's r²SCAN+rVV10 gave after the learned potential's quench.", "known_error": "It was 4% from the measured density (root mean square) in 45 oxide glasses and dense films.", "g_per_cm3": 4.52}, "thermal_conductivity": {"method": "Calculated by the harmonic theory of Allen and Feldman, in r²SCAN+rVV10 without spin, by our plane-wave PAW DFT code. That relaxed the cell's atoms again at its volume, to 0.003 eV/Å, and found its force constants by perturbation theory, at 500 eV and Γ. They were interpolated to 4×4×4 wavevectors, with the long-ranged forces of the Born charges. A mode's diffusivity sums its couplings to the others by the heat flux, and we gave that sum's delta function a Gaussian's standard deviation of 1.4 meV, which is four spacings of the lower half of the modes. The modes have Bose–Einstein statistics, and the structure is frozen at every temperature. Anharmonicity, the long free paths of sound waves, any electrons' heat and a film's interfaces are left out.", "known_error": "It usually reads low, and it failed its check on films. For about 55 bulk oxide glasses at room temperature, it gave a median 0.8 of the measured value, and 0.65 to 1.1 for eight in ten. About a quarter of those were measured as diffusivities, which we multiplied by our own heat capacities. For 19 oxide and nitride films the median was 0.8 too, but that range was 0.5 to 1.6, and it predicted the changes between one laboratory's films no better than assuming none. In–Zn and In–Ga–Zn oxides read 0.45 to 0.75, and no oxide of Hf or Zr could be checked. Other temperatures are nearly unchecked, and the cold values can be much lower still, as Si₃N₄'s was at 100 K.", "at_300_k_w_per_m_k": 0.967, "along_x_y_and_z_at_300_k_w_per_m_k": [0.936, 1.02, 0.944], "by_temperature_w_per_m_k": {"100 K": 0.406, "150 K": 0.608, "200 K": 0.763, "250 K": 0.88, "300 K": 0.967, "400 K": 1.08, "500 K": 1.15, "600 K": 1.19}}, "dielectric_response": {"method": "Perturbation theory in r²SCAN+rVV10 by our DFT code, on a shifted 2×2×2 mesh, with the ions' part from the harmonic modes at Γ. One soft mode can dominate that part in a cell.", "known_error": "These weren't themselves checked against measurements. In 356 oxide cells both constants were a median 2% above those of a method in VASP, whose static constant erred by about 25% against measured oxides. That one was 1.6 to 1.8 times too high for five of nine films with much La or Zr, and only 0.4 to 0.6 of the four highest measured constants, those of Nb₂O₅, SrTa₂O₆, LaLuO₃ and a bismuth borate.", "electronic_dielectric_constant": 3.34, "static_dielectric_constant": 10.7, "mean_born_charges_e": {"Al": 2.93, "Hf": 4.59, "O": -2.02, "Si": 3.42, "Ti": 4.47}}, "run_times": ["r²SCAN+rVV10 relaxation, perturbation theory with a field and Allen–Feldman sums in our DFT code (102 atoms): 495 s on 16 vCPUs (AMD EPYC)."]}